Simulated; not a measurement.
{"formula": "NbCo5", "space_group": "Cmmm", "property": "band gap", "method": {"name": "HSE06, without phonons or spin–orbit coupling", "program": "dft", "known_error": "In our tests HSE06 closed several narrow gaps, of up to 0.3 eV, and an optical one of 0.75 eV. A zero can also be false where the real crystal has a lower symmetry."}, "notes": ["The remaining notes are on the crystal's structure and ground state.", "r²SCAN puts the magnetic metals Cr, Fe and Co too low in energy beside many of their compounds, so one that has been made can seem unstable, most of all where that element is among its competing phases.", "r²SCAN can give a metal moments that are too large, or that the real one lacks, and can choose the wrong order."], "values": {"band_gap_eV": 0.0}, "structure": {"cell": {"a": 3.564, "b": 11.013, "c": 3.577}, "sites": [["Nb", "2a", 0, 0, 0], ["Co", "2c", 0.5, 0, 0.5], ["Co", "4i", 0, 0.3244, 0], ["Co", "4j", 0, 0.1749, 0.5]], "relaxed_in": "r²SCAN", "starting_structure": "a calculated one from the Alexandria database"}, "ground_state": {"method": "r²SCAN", "program": "dft", "energy_above_hull_meV_per_atom": 77, "band_gap_eV": 0.0, "magnetic_order": "ferromagnetic"}, "notes_on_the_results": {"notes": ["Neither spin has a gap at the Fermi level in HSE06."]}, "run_times": {"this_property": ["HSE06 single point with band energies (6 atoms, 288 k-points, bands at 8 k-points, spin-polarised): 45 s on 16 vCPUs (Intel Xeon).", "HSE06 single point (6 atoms, 288 k-points, spin-polarised): 44 s on 16 vCPUs (Intel Xeon).", "Together these used 24 vCPU-minutes."]}}